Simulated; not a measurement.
{"formula": "YNiSiN", "space_group": "P4/nmm", "property": "orbital make-up of the electronic states", "method": {"name": "r²SCAN, with Löwdin's projections of the states", "program": "our DFT code", "known_error": "In our tests on 61 crystals, our DFT code and VASP agreed within 0.05 eV on a centre and 1 point on a share nine times in ten, but another choice of orbitals often changes a share by 10 to 60% of itself, and typically moves a centre by 0.1 eV, or by 0.3 for an early metal's d and 0.7 for a metal's p."}, "notes": ["Our DFT code projects the states on free atoms' orbitals, made orthogonal by Löwdin's method, and our own script averages over energy, so counts and shares are approximate.", "A shell's centre is the mean energy of the middle 80% of its filled states, over all its element's atoms, and its marks are the means around their 10% and 90% points. Its count includes its share of the bonds, so a formally empty shell has one too.", "What a shell has below the lowest energy that is counted, as in the 2s bands of N, O and F, is left out, so its count can be short.", "Energies are from the Fermi level, and states are counted down to −12 eV. A shell may have gaps between its marks, so its centre is a mean and needn't be a level. Weight in a distant band can pull a mark far out, and the centre too.", "Densities of states are of both spins, and are converged to about 5%, except beside narrow peaks and in dips. Those at the Fermi level are averaged over about 0.1 eV, so beside a steep edge they take in its tail.", "The rest of the states lies in shells that aren't named, such as most elements' outer s, or in no orbital, as between the atoms. Most metals' empty p shells aren't projected on, so their neighbours' counts and shares take in part of that weight.", "The d shell of Y is wide enough to take in part of the neighbours' states, so its weight in the filled states and at the Fermi level can be too high."], "values": {"filled_shells": {"Y 4d": {"electrons_per_atom": 1.7, "centre_eV": -3.76, "lower_mark_eV": -7.3, "upper_mark_eV": -0.5}, "Ni 3d": {"electrons_per_atom": 8.9, "centre_eV": -2.78, "lower_mark_eV": -4.5, "upper_mark_eV": -1.4}, "Si 3p": {"electrons_per_atom": 2.6, "centre_eV": -4.47, "lower_mark_eV": -7.1, "upper_mark_eV": -1.3}, "N 2p": {"electrons_per_atom": 4.2, "centre_eV": -4.48, "lower_mark_eV": -6.6, "upper_mark_eV": -2.4}}, "states_at_the_fermi_level_per_eV_per_atom": 0.4, "mean_states_per_eV_per_atom_in_ranges_from_the_fermi_level": {"−1.5 to 0 eV": 0.33, "−0.3 to 0 eV": 0.35, "0 to 0.3 eV": 0.36, "0 to 1.5 eV": 0.24}, "shares_at_the_fermi_level_percent": {"Ni 3d": 42, "Y 4d": 24, "Si 3p": 18, "N 2p": 8, "the rest": 8}, "states_at_the_fermi_level_per_eV_per_atom_of_its_element": {"Y 4d": 0.38, "Ni 3d": 0.66, "Si 3p": 0.29, "N 2p": 0.13}}, "structure": {"origin_choice": 2, "cell": {"a": 3.633, "c": 8.199}, "sites": [["Y", "2c", 0.25, 0.25, 0.3459], ["Ni", "2a", 0.75, 0.25, 0], ["Si", "2c", 0.25, 0.25, 0.8398], ["N", "2c", 0.25, 0.25, 0.6255]], "relaxed_in": "r²SCAN", "starting_structure": "a calculated one from the Alexandria database"}, "ground_state": {"method": "r²SCAN", "program": "our DFT code", "energy_above_hull_meV_per_atom": 21, "magnetic_order": "none"}, "notes_on_the_results": {"notes": ["Within 1.5 eV of the Fermi level the density of states, per eV and atom and averaged over about 0.1 eV, is highest (0.54) at −1.15 eV. It stays above half of that from −1.38 to −0.68 eV. Within 1.5 eV of the Fermi level it is lowest (0.16) at +1.35 eV."]}, "run_times": {"this_property": ["Our DFT code, r²SCAN single point with density of states (8 atoms, 500 k-points, 2,592-point k-mesh for the density of states): 41 s on 4 vCPUs (AMD EPYC)."]}}